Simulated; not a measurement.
{"formula": "LiMgRhO4", "space_group": "Imma", "property": "electric field gradients and quadrupole couplings", "method": {"name": "r²SCAN", "program": "dft", "known_error": "In our tests on 74 crystals, none a known magnet or with a U, 83 quadrupole couplings lay typically 10% from the measured ones, but small ones can be far off, and in four salts with nearly degenerate d orbitals Fe's Mössbauer splittings were mostly 1.6 to 3 times too large."}, "notes": ["The gradients are for atoms at rest. Vzz is the tensor's principal value of largest size. A coupling is the size of eQVzz/h, for the isotope's tabulated quadrupole moment Q (Stone, IAEA, INDC(NDS)-0833, 2021). A site's number counts its element's sites in the structure's order.", "The gradients are those of the magnetic state, whose order, uneven filling of the orbitals or slight distortion can give a site a gradient or an asymmetry that the structure's symmetry forbids. Where it makes a site's atoms differ, the largest is given. An NQR line leaves out the hyperfine field of that order, which would split it.", "The remaining notes are on the crystal's structure and ground state.", "r²SCAN can choose the wrong magnetic order, or give one to a crystal that really has none."], "caution": "The crystal's structure or ground state is in some doubt; see the notes after the results.", "structure": {"cell": {"a": 6.009, "b": 6.039, "c": 8.3}, "sites": [["Li", "4e", 0, 0.25, 0.6361], ["Mg", "4c", 0.25, 0.25, 0.25], ["Rh", "4a", 0, 0, 0], ["O", "8h", 0, 0.0183, 0.2275], ["O", "8i", 0.2195, 0.25, 0.0014]], "relaxed_in": "r²SCAN", "starting_structure": "a calculated one from the Alexandria database"}, "values": {"sites": {"Li": {"Vzz_1e21_V_per_m2": -0.02, "asymmetry": 0.18, "isotope": "7Li", "quadrupole_coupling_size_MHz": 0.02, "highest_NQR_line_MHz": 0.01}, "Mg": {"Vzz_1e21_V_per_m2": -0.56, "asymmetry": 0.27, "Vzz_axis": "at 49° to its shortest bond (to O)", "isotope": "25Mg", "quadrupole_coupling_size_MHz": 2.71, "highest_NQR_line_MHz": 0.803}, "Rh": {"Vzz_1e21_V_per_m2": 5.52, "asymmetry": 0.28}, "O1": {"Vzz_1e21_V_per_m2": 4.78, "asymmetry": 0.24, "isotope": "17O", "quadrupole_coupling_size_MHz": 2.96, "highest_NQR_line_MHz": 0.879}, "O2": {"Vzz_1e21_V_per_m2": -8.1, "asymmetry": 0.61, "isotope": "17O", "quadrupole_coupling_size_MHz": 5.02, "highest_NQR_line_MHz": 1.41}}}, "ground_state": {"method": "r²SCAN", "program": "dft", "energy_above_hull_meV_per_atom": 47, "magnetic_order": "antiferromagnetic"}, "notes_on_the_results": {"notes": ["The remaining notes are on the crystal's structure and ground state.", "Without a U, the gap in r²SCAN of a compound with moments on an open d shell can be several times too narrow.", "The ground state leaves out spin–orbit coupling, which is strong on Rh, and can change or remove the moments, and with them the order and any gap."]}, "run_times": {"this_property": ["r²SCAN single point with electric field gradients (28 atoms, 144 k-points, spin-polarised): 18 s on 16 vCPUs (AMD EPYC)."]}}